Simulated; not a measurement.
{"formula": "Ba2AgPuO6", "space_group": "C2/m", "property": "relaxed structure and formation energy", "method": {"name": "r²SCAN+U (U = 1 eV on Pu)", "program": "dft", "known_error": "On 18 oxides and halides of Np and Pu in our tests, each left out of the fit of its elements' energies, it missed measured formation enthalpies by 0.04 eV per atom on average, but, partly against estimated enthalpies, it put some halides 0.05 to 0.27 too low."}, "notes": ["A learned potential took the relaxation's first steps, and DFT finished it. No distortion of lower symmetry was looked for, except any that an order of spins or orbitals brings, so the crystal may be unstable against one.", "The values with spin–orbit coupling rest on a further run, with no atom moved and the spins started along c. All the others leave it out.", "The hull is built from a list of measured and predicted phases of these elements, in the same method. Most of those were relaxed by a learned potential and then loosely by DFT, which in a few left the potential's cell as it was.", "The energies of the metals with a U, and of O₂, F₂ and Cl₂, each have a shift that is fitted to measured formation enthalpies.", "The density takes Pu's mass number as 244.", "A label such as O1 counts that element's sites, in the structure's order.", "The formation energy is relative to fcc Ag, bcc Ba, Pu's fitted energy and O₂'s fitted energy.", "Our list of phases has no other structure of this formula, so none was compared.", "The moments on plutonium are the spins alone, without the orbital moment, which opposes the spin and is usually as large or larger. The real moments on plutonium, and their order, may be quite different, or they may vanish.", "Plutonium has no stable isotope, so this crystal is radioactive.", "Its gap is called direct or indirect in the zone of the magnetic cell, which is twice as large as the crystal's primitive cell and folds its bands.", "The formation energy isn't corrected for spin–orbit coupling.", "In our tests on NpO₂ and PuO₂, the gap in r²SCAN+U was 0.9 to 1.4 eV too narrow (against the measured gaps in McCleskey et al., J. Appl. Phys. 113, 013515, 2013).", "With spin–orbit coupling a gap in r²SCAN+U is usually too narrow, so it needn't be nearer the real one than the gap without.", "r²SCAN+U can choose the wrong magnetic order, or give one to a crystal that really has none."], "caution": "Some of these results are doubtful; see the notes after them.", "values": {"formation_energy_eV_per_atom": -2.491, "energy_above_hull_meV_per_atom": 0, "band_gap_eV": 1.36, "gap_is_direct": false, "least_direct_gap_eV": 1.41, "density_g_per_cm3": 7.5, "volume_Å3_per_atom": 15.99, "magnetic_order": "antiferromagnetic", "kind_of_order_is_decided_in_this_method": true, "net_moment_μB_per_formula_unit": 0.0, "band_gap_with_spin_orbit_eV": 1.09, "dimensions_of_bonding": 3, "is_polar": false, "nearest_neighbours_Å": {"Pu–O": 2.01, "Ag–O": 2.36, "Ba–O": 2.68}, "neighbours": {"Ag": "6 O (4 at 2.36 and 2 at 2.38 Å) [AgO₆ octahedron, angles 85 to 95°]", "Ba": "11 O at 2.68 to 3.34 Å [1 more O at 3.52 Å]", "Pu": "6 O at 2.01 Å [PuO₆ octahedron]", "O1": "1 Pu at 2.01 Å, 1 Ag at 2.38 Å and 3 Ba (1 at 2.68 and 2 at 3.06 Å)", "O2": "1 Pu at 2.01 Å, 1 Ag at 2.36 Å and 4 Ba (2 at 2.79 to 2.81 and 2 at 3.29 to 3.34 Å)"}, "shortest_distances_of_other_pairs_Å": {"Ag–Ba": 3.69, "Ba–Pu": 3.7}, "lowest_mixture_of_other_formulas": [{"formula": "Ba2PuO5", "space_group": "C2/c", "share_of_atoms": 0.571, "formation_energy_eV_per_atom": -3.037, "structure_is_from": "Alexandria"}, {"formula": "BaAg2O4", "space_group": "I4_1/a", "share_of_atoms": 0.2, "formation_energy_eV_per_atom": -1.159, "structure_is_by_analogy": true}, {"formula": "BaPuO4", "space_group": "Pbcm", "share_of_atoms": 0.171, "formation_energy_eV_per_atom": -2.996, "structure_is_by_analogy": true}, {"formula": "Ag3O", "space_group": "P-31m", "share_of_atoms": 0.057, "formation_energy_eV_per_atom": -0.165, "structure_is_from": "the Materials Project"}], "energy_above_that_mixture_meV_per_atom": -1}, "structure": {"cell": {"a": 10.541, "b": 6.022, "c": 6.191, "beta": 125.53}, "sites": [["Ag", "2a", 0, 0, 0], ["Ba", "4i", 0.2516, 0, 0.7468], ["Pu", "2d", 0, 0.5, 0.5], ["O", "4i", 0.2723, 0, 0.1997], ["O", "8j", 0.04, 0.266, 0.314]], "relaxed_in": "r²SCAN+U (U = 1 eV on Pu)", "before_relaxation": {"source": "a calculated one from the Alexandria database", "space_group": "C2/m", "cell": {"a": 10.738, "b": 6.075, "c": 6.246, "beta": 125.03}, "sites": [["Ag", "2a", 0, 0, 0], ["Ba", "4i", 0.2516, 0, 0.7432], ["Pu", "2d", 0, 0.5, 0.5], ["O", "4i", 0.2784, 0, 0.1994], ["O", "8j", 0.0446, 0.2666, 0.3194]]}}, "notes_on_the_results": {"notes": ["Through its 6 O, Ag shares faces with 6 Ba, edges with 2 Ba, and corners with 6 Pu. Through its 11 O, Ba shares faces with 3 Ag, 4 Ba and 3 Pu, edges with 1 Ag, 2 Ba and 1 Pu, and corners with 10 Ba. Through its 6 O, Pu shares faces with 6 Ba, edges with 2 Ba, and corners with 6 Ag.", "The relaxed crystal is itself among the listed phases, one from Alexandria.", "Occupations of the f shells' natural orbitals, out of 1 for each spin, with U = 1 eV on Pu: Pu, majority 0.99, 0.55, 0.54 × 2, 0.22 × 2, 0.21 and minority 0.36, 0.35 × 2, 0.19 × 2, 0.18, 0.00. These 5f orbitals are found without spin–orbit coupling, which would mix them, so the real states are combinations of them.", "The electrons with a U may settle in several states, and this is the lowest that a search found in this cell."]}, "run_times": {"relaxation_and_ground_state": ["The learned potential PET-OMat, first guess at the structure, which DFT may not use (10 atoms): 10 s on 4 vCPUs (AMD EPYC).", "r²SCAN+U single point, 11 runs: from 14 s (10 atoms, 48 k-points, light settings) to 59 s (20 atoms, 24 k-points, spin-polarised, light settings) on 4 vCPUs (Intel Xeon), summing to 7.8 min.", "r²SCAN+U single point, 5 runs (spin-polarised): from 24 s (20 atoms, 24 k-points, light settings) to 1.8 min (20 atoms, 108 k-points) on 16 vCPUs (Intel Xeon), summing to 3.5 min.", "r²SCAN+U search for the lowest filling of the orbitals, 2 runs (spin-polarised, light settings): 60 s (20 atoms, 8 k-points) and 73 s (10 atoms, 16 k-points) on 4 vCPUs (Intel Xeon).", "r²SCAN+U relaxation (10 atoms, 60 k-points, spin-polarised, 7 steps): 60 s on 16 vCPUs (Intel Xeon).", "r²SCAN+U single point with band energies, 3 runs (20 atoms, spin-polarised): from 20 s (24 k-points, bands at 12 k-points) to 2.3 min (108 k-points, bands at 130 k-points) on 16 vCPUs, summing to 3.7 min.", "r²SCAN+U+SOC single point with band energies, 2 runs (20 atoms, 24 k-points): 2.8 min (bands at 12 k-points) and 22 min (with a search for the band edges over many further k-points) on 16 vCPUs (Intel Xeon).", "Together these used 9.4 vCPU-hours."]}}